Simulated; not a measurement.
{"formula": "NaCaSiO3(OH)", "space_group": "P2_1", "property": "point defect", "of": {"defect": "Mg on Na's site"}, "method": {"name": "r²SCAN supercell at one k-point, searched from several starting structures in PBEsol, corrected for its size, and set against HSE06's band edges", "program": "VASP 6.6.1, with our DFT code for the band edges and the permittivity, and pydefect 0.10.1 for the correction"}, "notes": ["Charges from +1 to −1 were calculated, in a supercell of 96 atoms whose images lie 9.8 Å apart. There, at one mean-value k-point, away from Γ, VASP relaxed twelve defect structures with PBEsol, and then, with r²SCAN, the best at each charge that the defect held. A relaxation stops, often at its first step in the second functional, once it is predicted to gain under 4 meV more in the first or 8 meV in the second, and that gain is counted. One that runs out of steps may have up to 50 meV left. The size correction (after Kumagai and Oba) uses a static permittivity of 6.8 to 12.1 by axis.", "Only the nearest neighbours are listed, so longer bonds may be left out.", "The remaining notes are on the crystal's structure and ground state.", "The gap in r²SCAN is typically 20 to 30% too narrow, by our tests."], "caution": "Some of these results are doubtful; see the notes after them.", "values": {"stable_charges": null, "transition_levels": null, "formation_energy_with_fermi_level_at_valence_band_top_eV": null, "formation_energy_with_fermi_level_in_mid_gap_eV": null}, "structure": {"cell": {"a": 5.4, "b": 7.033, "c": 5.453, "beta": 116.46}, "sites": [["Na", "2a", 0.1376, 0, 0.2572], ["Ca", "2a", 0.504, 0.2516, -0.007], ["H", "2a", 0.4603, 0.268, 0.4639], ["Si", "2a", 0.1566, 0.5116, 0.3737], ["O", "2a", 0.1755, 0.0024, 0.802], ["O", "2a", 0.2651, 0.5047, 0.7032], ["O", "2a", 0.2885, 0.6928, 0.2884], ["O", "2a", 0.2888, 0.315, 0.2948]], "relaxed_in": "r²SCAN", "starting_structure": "a measured one from the Crystallography Open Database"}, "ground_state": {"method": "r²SCAN", "program": "our DFT code", "energy_above_hull_meV_per_atom": 0, "magnetic_order": "none"}, "notes_on_the_results": {"notes": ["The band edges are HSE06's, by our DFT code, 6.3 eV apart. Aligned by the mean electrostatic potential, HSE06's valence-band top lies 0.78 eV below r²SCAN's, and its conduction-band bottom 0.26 eV above r²SCAN's, whose gap is 5.25 eV with the supercell's settings. Unless it is said below, a deep level stays put while those edges move, so its depth changes by that edge's shift.", "The defect's levels aren't settled, since at a charge of −1 the whole cell rearranged. Started from the same rearrangement, the perfect supercell gains nothing that matters in PBEsol, so the rearrangement is the defect's own, and reaches too far for this cell.", "The study goes on without counting those runs of the defect, so none of the numbers below is settled. That leaves no calculated state at a charge of −1, though one there may be stable. It may lie far lower, so any formation energy below may be far too high, and any charge beyond those that were calculated is a guess. As the Fermi level rises through the gap, the defect's charge goes from +1 to 0. (+1/0) lies 5.59 eV above the valence-band top and 0.70 eV below the conduction-band bottom: its electron traps itself on and around one O (one with 1 Ca, 1 H, 1 Na and 1 Si neighbours). That comes from the closed shell's own orbital, counted from the band edge, which avoids the self-interaction that spreads such a carrier. This level moves with that edge, so HSE06's shift is no part of its depth. In our tests an electron that spreads this far over its neighbours came out up to 1 eV deeper than in HSE06, where that charge often wasn't stable.", "At a charge of +1, it has 4 O at 1.99 to 2.08 Å and 2 H at 2.49 to 2.70 Å, where Na had 4 O at 2.28 to 2.58 Å and 2 H at 2.47 to 2.60 Å. At a charge of 0 the defect has the trapped electron. 29% of its orbital is on one O, with 17% on one Mg, 12% on one H and 11% on another O nearby. The first O's bond to H, of 1.00 Å, lengthens by 0.09 Å, its bond to Si, of 1.70 Å, hardly changes, its bond to Na, of 2.34 Å, shortens by 0.05 Å, and its bond to Ca, of 2.47 Å, lengthens by 0.09 Å. The O moves 0.20 Å relative to those neighbours.", "Formation energy, not settled: 1.30 eV with the Fermi level in mid-gap (−1.85 eV at the valence-band top and 3.74 eV at the conduction-band bottom), under the conditions of growth that favour the defect most, with chemical potentials, counted from the elements at 0 K, of −4.29 eV for Mg and −2.08 eV for Na, in equilibrium with H₂ gas at 1000 K and 1 bar, solid Na₂Ca₃Si₃O₁₀ from the Materials Project and solid Mg(OH)₂ from the Materials Project. Where the energy is below zero, the defect would form until it had moved the Fermi level.", "At a charge of 0 the defect can capture a hole from the valence-band top, which frees 5.59 eV. Its luminescence isn't settled, since its levels aren't, so these numbers are only for information. The atoms then move, by 5.4 amu^½ Å in mass-weighted distance, and give 2.72 eV to phonons, so the emission peaks at 2.87 eV. Of that relaxation, 0.53 eV is the correction for the cell's size, mostly for the ions' polarisation beyond it. The motion and its forces are only those within the cell. By the forces that set off that motion, the phonons' mean energy is 131 meV, and so the Huang–Rhys factor is 21. That makes the band 1.40 eV wide at half its height in the cold, and 1.41 eV at 300 K. The two states' parabolas cross 0.76 eV up, which is the classical barrier to capture without light. Any error in HSE06's gap passes into these energies.", "These further numbers aren't settled. A state at a charge of −1 isn't counted, since the whole cell rearranged. If it is counted, then by r²SCAN's own states, at +1, 0 and −1, without the trapped one, (+1/−1) lies 1.73 eV below the conduction-band bottom."], "on_the_method": {"known_error": "Twenty donors' levels were 0.15 eV from measured ones on average, but the seven deeper than 0.1 eV were 0.4 off and the worst 1.4; formation energies were 0.5 eV off for Schottky and Frenkel pairs, nearly all in halides, and a like calculation of neutral oxygen vacancies was 0.8 eV off."}}, "run_times": {"this_property": ["Our DFT code, r²SCAN single point (16 atoms, 48 k-points): 11 s on 4 vCPUs (Intel Xeon Platinum 8488C).", "Our DFT code, HSE06 single point with band energies (16 atoms, 32 k-points, bands at 1 k-point): 38 s on 16 vCPUs (AMD EPYC).", "Our DFT code, r²SCAN single point with band energies (16 atoms, 96 k-points, bands at 4 k-points): 22 s on 4 vCPUs (AMD EPYC).", "Our DFT code, r²SCAN DFPT Γ-point phonons, permittivity and Born charges with their ground state (16 atoms, 48 k-points, further k-points of its own for the field's response): 29 s on 16 vCPUs (AMD EPYC).", "pydefect, finite-size charge corrections, 15 runs: 2 to 6 s each on 4 vCPUs, summing to 44 s.", "Its runs, timed or not, include those on the perfect crystal, and any on an element, but not those behind its hull of competing phases."]}}